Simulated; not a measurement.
{"formula": "Zn4TeSe3", "space_group": "R3m", "property": "point defect", "of": {"defect": "interstitial Te"}, "method": {"name": "r²SCAN+rVV10 supercell at one k-point, searched from several starting structures in PBEsol, corrected for its size, and set against HSE06's band edges", "program": "VASP 6.6.1, with our DFT code for the band edges and the permittivity, and pydefect 0.10.1 for the correction", "known_error": "This sort of defect wasn't checked systematically, but donors' levels deeper than 0.1 eV were 0.4 eV from measured ones on average, and anion vacancies' 0.6 eV; formation energies were 0.5 eV off for Schottky and Frenkel pairs, nearly all in halides, and a like calculation of neutral oxygen vacancies was 0.8 eV off."}, "notes": ["Charges from 0 to −2 were calculated, in a supercell of 56 atoms whose images lie 10.8 Å apart. There, at one mean-value k-point, away from Γ, VASP relaxed 28 defect structures with PBEsol, and then, with r²SCAN+rVV10, the best at each charge that the defect held. A relaxation stops, often at its first step in the second functional, once it is predicted to gain under 4 meV more in the first or 8 meV in the second, and that gain is counted. One that runs out of steps may have up to 50 meV left. The size correction (after Kumagai and Oba) uses a static permittivity of 9.6 to 9.8 by axis.", "Only its likeliest places were calculated, so a lower one may have been missed. Only the nearest neighbours are listed, so longer bonds may be left out.", "The remaining notes are on the crystal's structure and ground state.", "Without spin–orbit coupling, a narrow gap in r²SCAN+rVV10 of a compound of Sb, Te, Hg or Tl can be too wide as well as too narrow.", "With spin–orbit coupling a gap in r²SCAN+rVV10 is usually too narrow, so it needn't be nearer the real one than the gap without."], "caution": "Some of these results are doubtful; see the notes after them.", "values": {"host_band_gap_eV": 1.52, "stable_charges": [0], "further_charges_may_be_stable": true, "transition_levels": [], "formation_energy_with_fermi_level_at_valence_band_top_eV": {"0": 2.72, "-2": 5.99}, "formation_energy_with_fermi_level_in_mid_gap_eV": 2.72, "growth_for_these_energies": {"favours_the_defect": "most", "chemical_potentials_from_elements_at_0_K_eV": {"Te": 0.0}, "in_equilibrium_with": ["the phases into which the crystal would decompose, in its place", "elemental Te"]}, "opposite_growth": {"chemical_potentials_from_elements_at_0_K_eV": {"Te": -1.07}, "in_equilibrium_with": ["the phases into which the crystal would decompose, in its place", "elemental Zn", "solid ZnSe from the Materials Project"], "adds_to_formation_energy_eV": 1.07}}, "structure": {"cell": {"a": 4.07, "c": 39.843}, "sites": [["Zn", "3a", 0, 0, 0], ["Zn", "3a", 0, 0, 0.2418], ["Zn", "3a", 0, 0, 0.4943], ["Zn", "3a", 0, 0, 0.7469], ["Te", "3a", 0, 0, 0.3077], ["Se", "3a", 0, 0, 0.061], ["Se", "3a", 0, 0, 0.5557], ["Se", "3a", 0, 0, 0.8083]], "relaxed_in": "r²SCAN+rVV10", "starting_structure": "a calculated one from the Alexandria database"}, "ground_state": {"method": "r²SCAN+rVV10", "program": "our DFT code", "energy_above_hull_meV_per_atom": 23, "magnetic_order": "none"}, "notes_on_the_results": {"notes": ["Aligned by the mean electrostatic potential, HSE06's valence-band top lies 0.25 eV below r²SCAN+rVV10's, and its conduction-band bottom 0.27 eV above r²SCAN+rVV10's, whose gap is 1.00 eV with the supercell's settings. These values leave out spin–orbit coupling, which narrows the ground state's gap by 0.27 eV. Unless it is said below, a deep level stays put while those edges move, so its depth changes by that edge's shift.", "The defect is neutral at every Fermi level, with no level in the gap. No negative state was found to be stable in the gap (though the crossing (0/−2) lies only 0.12 eV inside the conduction band).", "At a charge of 0, it has 4 Zn at 2.58 to 2.63 Å, and one Se atom has moved 4.3 Å away from it.", "At a charge of −2 it or the atoms near it can rearrange, but the best such structure that was found misses being stable by 0.24 eV where it comes nearest: it has 4 Zn at 2.58 to 2.62 Å, and one Se atom has moved 4.1 Å away from it.", "These energies put the crystal 23 meV per atom above its competing phases of other formulas, which is within the functional's error, so it is taken as level with them, which narrows the chemical potentials' range or fixes them.", "No run was made at a positive charge, since the search stops where PBEsol shows no level of the defect's own for more holes, so such a state isn't ruled out. At charges of 0 and −2, ten of the structures began with this Te exchanged with a nearby Se. Low-lying results were relaxed at neighbouring charges too. The promising ones were relaxed with r²SCAN+rVV10 too, and were to count only where they lay over 0.05 eV below the best other structure. In VASP's runs with r²SCAN+rVV10, those led to a lower structure than the rest of the search did, by 0.34 eV at 0 and 0.71 eV at −2. At 0 and −2 this Te has taken the place of one Se, and lies 0.09 Å from that site. So the defect is there really Te on Se's site, with an interstitial Se 4.15 to 4.20 Å away. At 0 that Se has 1 Se at 2.33 Å and 2 Zn at 2.38 to 2.43 Å. No barrier between the forms was calculated, so a higher one may persist, with other levels. The distortions that might trap a carrier at −2 were sought only on the Te and the atoms nearest it, which needn't include the displaced Se. Once this Te has the site of one Se, and that atom lies about 4.4 Å away or more, the two are taken as separate defects, and aren't counted here. Those may together cost less.", "Where this defect's charge is −1 or −2, an atom has left its site, or a carrier lies some way off, so the defect has no clear centre. The size correction's point charge is then put at whichever of several places, among the defect's parts, makes the correction largest. One point charge describes so extended a defect only roughly, so those energies and their levels are less sure.", "With the Fermi level at the valence-band top, the formation energy is 4.64 eV at a charge of −1. By these runs that charge is never stable, and in a larger cell the defect may not keep it."]}, "run_times": {"this_property": ["Our DFT code, r²SCAN single point, 2 runs (8 atoms): 8 s (64 k-points) and 9 s (256 k-points) on 4 vCPUs.", "Our DFT code, r²SCAN single point with band energies, 3 runs (8 atoms): from 7 s (64 k-points, bands at 3 k-points) to 22 s (64 k-points, bands at 48 k-points) on 4 vCPUs, summing to 36 s.", "Our DFT code, HSE06 single point (8 atoms, 100 k-points): 50 s on 16 vCPUs (AMD EPYC).", "Our DFT code, r²SCAN DFPT Γ-point phonons, permittivity and Born charges with their ground state (8 atoms, 128 k-points, 432-point k-mesh for the density and further k-points of its own for the field's response): 63 s on 16 vCPUs (AMD EPYC).", "pydefect, finite-size charge corrections, 22 runs: 2 to 6 s each on 4 vCPUs (AMD EPYC), summing to 71 s.", "Its runs, timed or not, include those on the perfect crystal, and any on an element, but not those behind its hull of competing phases."]}}